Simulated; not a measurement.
{"material": "amorphous SiO₂/largely crystalline HfO₂ with an oxide layer of Po, at 10.9×10¹⁴ cations/cm²", "family": "thinner and thicker dipole layers between amorphous silica and largely crystalline hafnia", "design": {"dopant": "Po", "codopant": null, "share": 50, "cations": 12}, "added_cations_1e14_per_cm2": {"Po": 10.88}, "method": "Learned potentials made this structure. NEP89 quenched the two films, and PET-MAD relaxed them, and then, with every mass set to 25 u, melted the middle of the stack at 5000 K, held it at 3200 K for 4.5 ps, cooled it to 1400 K in 9 ps and then to 100 K, and relaxed it. r²SCAN at 500 eV (PAW, Γ point, dipole correction) then relaxed it for up to 12 steps, towards 0.12 eV/Å. Atoms tagged 0 stayed where the potentials put them, and those tagged 2 moved as one body. The undoped stacks' and crystalline oxides' values were calculated beforehand in the DFT code, with the same PAW files. A threshold shift is the vacuum step of a blank, which is the same stack with a layer of HfO₂, less this stack's. The blank's layer has as many cations as this one. What HSE06 adds to the blank is taken from a blank with eight. No cell was tested for whether bonds still join the silica to the hafnia.", "check_against_measurements": "At this dose the method failed its check. With La, Al and Y, mean shifts from the blank were 0.37 V off, where predicting no shift gives 0.29, though the three came out in the measured order. From the stack with no layer, which wasn't the check's zero, they were 0.20 V off. The measured values were interpolated or scaled from other doses, and the other elements and quantities are unchecked at this one. No measured shift was compared for Po.", "limits": "There is no silicon channel, gate metal or fixed charge, and the layer was put at the interface by hand. The potentials have no explicit long-range electrostatics. PET-MAD's energies favour large dipoles more than r²SCAN's do, so it probably exaggerates differences between layers. The slab's free faces can set its gap. The melt's height is fixed by an assumed volume for each oxide, which the added thickness mostly repeats.", "note": "This is one small glass. Its step scatters from glass to glass by 0.6 to 1.2 V, depending on the layer, so only the mean of many is a prediction. A state's shares are as the DFT code divides it among the atoms, and another division would give other shares.", "zero_of_the_shifts": "The blank only adds HfO₂ to HfO₂, which should shift nothing, yet its vacuum step lies 0.41 ± 0.05 V from that of the stack with no layer, for an unknown cause. So the zero of these shifts is unsure by about that much, and those from the blank were mostly more negative than the measured ones.", "threshold_shift_of_all_cells_V": {"mean": -0.994, "standard_error": 0.062, "cells": 125, "mean_from_the_stack_with_no_layer": -0.578}, "r2SCAN": {"vacuum_step_hafnia_less_silica_eV": -0.898, "slab_gap_eV": 2.916, "highest_filled_state_shares": {"O": 0.95, "Si": 0.0, "Hf": 0.05, "Po": 0.0}, "lowest_empty_state_shares": {"O": 0.47, "Si": 0.01, "Hf": 0.0, "Po": 0.51}, "threshold_shift_V": -1.649, "largest_force_left_eV_per_angstrom": 0.119, "dopants": {"Po": {"effective_coordination_number": 3.83, "oxygen_bond_angstrom": 2.087, "share_of_its_oxygens_on_Si": 0.51, "share_of_its_oxygens_on_Hf": 0.28}}, "Si_O_Si_bridges": 38, "oxygens_on_one_Si": 20, "O_O_bonds": 0}, "structure_from_the_learned_potentials": {"cell_angstrom": [10.5, 10.5, 31.0], "elements": "O O Si O O O O Si Si O O Si O O O Si O O Si Si Si O O Si O O O Si O O Si Si O O O O O Si Si O O O Si Si O O Si O O Si O O O O O O O O O Si O Si Si O O O O Si Si O O Si Hf O O O Hf Hf O O O Hf O Hf O Hf Hf O O Hf Hf O O O O Hf O O O O Hf Hf O Hf Hf O O O O O O O O O Hf Hf Hf Hf O O O O O Hf O O Hf O O O O Hf O O O Hf Hf O O O Hf O O O O O O Po O O O Po O O O O Po O Po Po Po O O O Po Po O Po O O Po O O O O O Po O Po O", "tags": "100010111010110001101101111100110011101101010001000101011110010100001000112212121111212222222122211212122112112211121222122111111112122211221221111111111111111111111111111111111111", "positions_angstrom": [[8.407, 1.518, 10.985], [0.514, 7.755, 7.916], [7.578, 5.099, 5.955], [5.448, 2.96, 7.309], [0.25, 0.333, 10.787], [6.96, 9.418, 5.738], [6.38, 0.508, 15.35], [4.786, 0.241, 15.543], [3.452, 0.044, 9.312], [1.35, 4.02, 5.371], [8.885, 0.804, 19.877], [0.034, 3.964, 6.355], [10.436, 2.868, 10.177], [6.818, 6.621, 13.758], [3.249, 5.728, 5.601], [6.077, 6.374, 8.209], [7.47, 6.648, 5.381], [9.748, 6.175, 9.577], [9.74, 1.383, 10.054], [3.808, 7.034, 6.365], [6.915, 2.105, 11.279], [6.851, 3.602, 10.611], [5.039, 7.69, 5.536], [5.079, 4.625, 15.926], [5.856, 6.903, 20.149], [7.271, 9.351, 10.18], [5.913, 1.117, 10.467], [5.618, 4.639, 10.5], [6.71, 7.757, 7.642], [0.316, 5.029, 7.546], [6.188, 10.33, 9.523], [1.21, 9.84, 14.464], [4.504, 6.445, 7.739], [2.979, 3.756, 7.442], [8.163, 0.063, 17.049], [2.92, 0.161, 10.818], [4.589, 9.166, 15.876], [4.164, 3.02, 8.266], [9.555, 6.461, 11.166], [1.149, 0.599, 15.447], [4.05, 3.232, 5.118], [1.854, 6.104, 9.528], [5.555, 2.891, 5.703], [1.605, 0.521, 11.657], [9.461, 0.794, 8.549], [3.743, 1.508, 8.674], [9.966, 0.881, 7.019], [4.763, 9.61, 9.332], [0.534, 10.145, 6.707], [2.902, 4.169, 5.851], [2.411, 9.718, 8.446], [6.096, 6.018, 9.777], [6.595, 4.036, 5.191], [8.394, 7.488, 11.502], [0.008, 2.388, 6.743], [10.351, 3.601, 14.831], [9.272, 5.144, 12.098], [3.144, 6.988, 11.686], [0.514, 7.053, 11.657], [0.559, 6.25, 8.557], [9.084, 4.483, 5.789], [7.24, 8.592, 11.614], [1.488, 8.949, 7.361], [4.468, 3.899, 9.611], [8.576, 0.774, 6.209], [6.12, 1.372, 5.528], [6.996, 5.216, 7.49], [7.029, 0.372, 6.464], [1.853, 6.232, 11.165], [2.605, 8.134, 6.475], [6.599, 0.377, 8.088], [6.583, 7.89, 6.017], [1.875, 1.972, 20.57], [0.37, 1.904, 22.049], [6.592, 5.487, 25.874], [1.673, 0.239, 24.068], [4.469, 3.702, 21.797], [2.784, 8.986, 24.35], [5.398, 3.424, 14.84], [9.449, 3.737, 23.869], [0.432, 7.622, 19.955], [1.828, 5.357, 20.324], [3.22, 3.769, 20.176], [9.777, 3.713, 21.748], [4.149, 1.989, 25.838], [2.073, 9.048, 20.462], [0.197, 0.235, 25.455], [4.203, 0.239, 23.874], [9.398, 1.988, 25.829], [2.786, 1.988, 24.359], [8.034, 5.486, 24.346], [9.396, 5.491, 25.825], [6.593, 8.982, 25.874], [8.327, 1.937, 22.154], [1.34, 1.987, 25.882], [5.448, 0.233, 25.459], [4.2, 3.736, 23.875], [0.464, 9.001, 21.988], [9.042, 6.507, 15.489], [6.919, 3.734, 24.067], [4.444, 7.104, 21.741], [5.447, 7.233, 25.452], [1.828, 2.035, 12.191], [5.447, 3.734, 25.46], [8.035, 1.985, 24.352], [8.353, 5.447, 22.315], [3.049, 5.432, 22.2], [1.67, 3.736, 24.069], [5.614, 5.414, 22.194], [3.154, 8.915, 22.198], [9.447, 7.235, 23.863], [6.92, 0.235, 24.065], [1.059, 5.609, 18.448], [2.684, 3.181, 14.636], [7.16, 2.062, 20.363], [0.195, 3.736, 25.458], [6.946, 8.697, 20.104], [2.784, 5.488, 24.352], [1.339, 5.489, 25.876], [9.451, 0.24, 23.867], [4.296, 4.08, 17.255], [4.198, 7.234, 23.868], [6.592, 1.983, 25.878], [4.768, 0.138, 21.788], [8.36, 9.028, 21.985], [8.417, 3.818, 20.281], [9.778, 0.229, 21.726], [0.34, 7.951, 16.965], [5.735, 8.9, 18.457], [3.062, 7.138, 20.231], [0.335, 5.605, 21.718], [0.195, 7.236, 25.45], [8.885, 0.863, 14.628], [1.666, 7.237, 24.058], [4.15, 8.984, 25.824], [8.034, 8.985, 24.344], [7.048, 5.349, 20.761], [5.65, 8.782, 21.795], [6.918, 7.236, 24.057], [1.341, 8.983, 25.874], [9.735, 7.368, 21.772], [9.399, 8.987, 25.82], [4.148, 5.489, 25.83], [6.344, 0.168, 20.367], [5.727, 8.043, 11.805], [3.047, 2.132, 22.249], [0.701, 3.604, 20.298], [7.908, 2.027, 16.424], [5.102, 4.998, 12.028], [2.697, 9.142, 18.426], [6.397, 2.204, 12.79], [1.224, 2.658, 15.977], [1.543, 10.052, 12.928], [8.374, 6.904, 20.263], [4.098, 0.646, 14.113], [8.767, 8.821, 18.827], [4.142, 8.063, 17.597], [7.595, 9.668, 12.771], [0.202, 3.437, 12.215], [9.88, 0.026, 18.229], [4.732, 6.792, 13.084], [10.26, 8.923, 14.447], [9.796, 2.091, 17.348], [6.879, 2.166, 18.227], [9.847, 6.807, 18.413], [4.252, 2.56, 13.34], [2.264, 2.064, 18.432], [0.599, 7.125, 15.133], [3.347, 0.297, 20.422], [2.12, 8.586, 14.997], [4.28, 2.341, 18.348], [1.728, 4.721, 11.825], [5.626, 1.987, 21.906], [0.798, 0.193, 20.167], [4.314, 5.888, 15.313], [6.684, 5.0, 16.267], [7.983, 9.628, 14.781], [5.881, 3.758, 20.202], [7.882, 5.147, 14.533], [4.156, 1.208, 16.653]]}, "structure_after_r2SCAN": {"cell_angstrom": [10.5, 10.5, 31.0], "elements": "O O Si O O O O Si Si O O Si O O O Si O O Si Si Si O O Si O O O Si O O Si Si O O O O O Si Si O O O Si Si O O Si O O Si O O O O O O O O O Si O Si Si O O O O Si Si O O Si Hf O O O Hf Hf O O O Hf O Hf O Hf Hf O O Hf Hf O O O O Hf O O O O Hf Hf O Hf Hf O O O O O O O O O Hf Hf Hf Hf O O O O O Hf O O Hf O O O O Hf O O O Hf Hf O O O Hf O O O O O O Po O O O Po O O O O Po O Po Po Po O O O Po Po O Po O O Po O O O O O Po O Po O", "tags": "100010111010110001101101111100110011101101010001000101011110010100001000112212121111212222222122211212122112112211121222122111111112122211221221111111111111111111111111111111111111", "positions_angstrom": [[8.58, 1.508, 10.956], [0.514, 7.755, 7.916], [7.578, 5.099, 5.955], [5.448, 2.96, 7.309], [0.338, 0.204, 10.718], [6.96, 9.418, 5.738], [6.8, 0.211, 15.254], [5.2, -0.09, 15.351], [3.482, 0.037, 9.286], [1.35, 4.02, 5.371], [9.49, 0.231, 19.687], [0.034, 3.964, 6.355], [10.66, 2.752, 10.167], [6.958, 6.543, 13.792], [3.249, 5.728, 5.601], [6.077, 6.374, 8.209], [7.47, 6.648, 5.381], [9.785, 6.147, 9.609], [9.886, 1.326, 10.019], [3.808, 7.034, 6.365], [7.089, 2.065, 11.196], [6.933, 3.534, 10.486], [5.039, 7.69, 5.536], [5.279, 4.368, 15.808], [6.466, 6.294, 19.921], [7.323, 9.249, 10.089], [6.036, 1.034, 10.51], [5.696, 4.582, 10.472], [6.71, 7.757, 7.642], [0.316, 5.029, 7.546], [6.234, 10.27, 9.508], [1.53, 9.429, 14.315], [4.504, 6.445, 7.739], [2.979, 3.756, 7.442], [8.715, -0.367, 16.821], [3.009, 0.204, 10.806], [5.011, 8.817, 15.65], [4.164, 3.02, 8.266], [9.623, 6.368, 11.209], [1.611, 0.171, 15.329], [4.05, 3.232, 5.118], [1.866, 6.06, 9.514], [5.555, 2.891, 5.703], [1.658, 0.375, 11.643], [9.461, 0.794, 8.549], [3.743, 1.508, 8.674], [9.966, 0.881, 7.019], [4.788, 9.595, 9.318], [0.534, 10.145, 6.707], [2.902, 4.169, 5.851], [2.411, 9.718, 8.446], [6.121, 5.988, 9.771], [6.595, 4.036, 5.191], [8.506, 7.449, 11.53], [0.008, 2.388, 6.743], [10.808, 3.248, 14.719], [9.321, 5.056, 12.131], [3.253, 6.762, 11.688], [0.612, 6.878, 11.721], [0.559, 6.25, 8.557], [9.084, 4.483, 5.789], [7.32, 8.532, 11.547], [1.488, 8.949, 7.361], [4.495, 3.87, 9.625], [8.576, 0.774, 6.209], [6.12, 1.372, 5.528], [6.996, 5.216, 7.49], [7.029, 0.372, 6.464], [1.936, 6.07, 11.151], [2.605, 8.134, 6.475], [6.599, 0.377, 8.088], [6.583, 7.89, 6.017], [2.492, 1.321, 20.414], [1.023, 1.265, 21.87], [7.294, 4.86, 25.682], [2.375, -0.388, 23.876], [5.134, 3.097, 21.627], [3.486, 8.359, 24.158], [5.706, 3.181, 14.75], [10.152, 3.111, 23.678], [0.973, 7.174, 19.691], [2.488, 4.724, 20.151], [3.885, 3.142, 19.97], [10.407, 3.104, 21.56], [4.852, 1.362, 25.646], [2.692, 8.444, 20.265], [0.9, -0.391, 25.263], [4.905, -0.387, 23.682], [10.1, 1.362, 25.638], [3.489, 1.362, 24.167], [8.736, 4.86, 24.154], [10.099, 4.865, 25.634], [7.295, 8.355, 25.683], [8.991, 1.337, 21.956], [2.043, 1.36, 25.69], [6.15, -0.394, 25.267], [4.902, 3.109, 23.683], [1.134, 8.393, 21.811], [9.367, 6.135, 15.286], [7.621, 3.108, 23.875], [5.084, 6.506, 21.539], [6.149, 6.607, 25.26], [1.772, 1.814, 12.368], [6.15, 3.108, 25.268], [8.738, 1.359, 24.16], [9.034, 4.832, 22.104], [3.722, 4.8, 21.98], [2.372, 3.11, 23.877], [6.28, 4.828, 22.011], [3.832, 8.303, 21.988], [10.15, 6.609, 23.671], [7.622, -0.392, 23.873], [1.602, 4.982, 18.333], [3.094, 2.869, 14.578], [7.766, 1.468, 20.199], [0.897, 3.11, 25.266], [7.537, 8.095, 19.854], [3.486, 4.862, 24.16], [2.042, 4.862, 25.684], [10.154, -0.386, 23.675], [4.595, 3.768, 17.168], [4.9, 6.607, 23.676], [7.295, 1.356, 25.686], [5.406, -0.479, 21.593], [9.025, 8.433, 21.76], [9.055, 3.215, 20.08], [10.413, -0.39, 21.549], [1.011, 7.251, 16.72], [6.269, 8.356, 18.236], [3.654, 6.544, 20.03], [0.991, 5.051, 21.469], [0.897, 6.609, 25.258], [9.316, 0.586, 14.437], [2.369, 6.61, 23.866], [4.852, 8.358, 25.633], [8.736, 8.359, 24.152], [7.689, 4.761, 20.576], [6.311, 8.166, 21.577], [7.62, 6.609, 23.865], [2.044, 8.357, 25.683], [10.377, 6.779, 21.574], [10.101, 8.36, 25.628], [4.85, 4.862, 25.638], [6.963, -0.434, 20.152], [5.829, 7.955, 11.784], [3.722, 1.518, 22.047], [1.364, 2.99, 20.172], [8.469, 1.638, 16.352], [5.276, 4.891, 12.036], [3.234, 8.606, 18.21], [6.725, 2.19, 12.741], [1.65, 2.229, 15.867], [1.647, 9.744, 12.763], [9.007, 6.318, 20.047], [4.562, 0.338, 13.899], [9.295, 8.258, 18.514], [4.677, 7.613, 17.332], [7.674, 9.64, 12.665], [0.299, 3.275, 12.236], [10.413, -0.539, 18.055], [4.857, 6.691, 13.063], [10.574, 8.546, 14.448], [10.329, 1.629, 17.245], [7.407, 1.668, 18.08], [10.469, 6.21, 18.221], [4.606, 2.289, 13.271], [2.788, 1.527, 18.285], [0.927, 6.684, 14.817], [3.972, -0.31, 20.226], [2.484, 8.129, 14.623], [4.752, 1.969, 18.164], [1.808, 4.556, 11.814], [6.285, 1.374, 21.72], [1.386, -0.425, 19.935], [4.415, 5.548, 15.147], [6.833, 4.908, 16.152], [8.325, 9.401, 14.587], [6.501, 3.175, 20.03], [7.973, 4.979, 14.398], [4.547, 0.893, 16.423]]}, "run_times": ["melt and quench of 2 cells with the learned potential PET-MAD, 64 runs (180 atoms): 2,282 to 5,614 s each on 4 vCPUs (AMD EPYC, Intel Xeon).", "r²SCAN relaxation, 125 runs (180 atoms): 620 to 2,383 s each on 16 vCPUs (AMD EPYC, Intel Xeon).", "HSE06 single point, 4 runs (180 atoms): 995 to 1,113 s each on 16 vCPUs (AMD EPYC)."]}